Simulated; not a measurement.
{"property": "binding energies and charge levels of a defect pair", "host": "SiGe, ordered as zinc blende (the real alloy is random)", "formula": "SiGe", "space_group": "F-43m", "defect": "C on a site of Si next to a vacancy of Si", "symbol": "C_Si–v_Si", "method": "The defects' values and the gaps are calculated by DFT, and not measured. The main ones are the hybrid HSE06's, with r²SCAN's beside them where those were obtained. The program is the DFT code (and for some runs version 0.2.0), a plane-wave PAW code, at 420 eV, with one mean-value k-point in each supercell. In every functional the cell is held at r²SCAN's lattice, and the host's sites and the distances between them are r²SCAN's. At each charge r²SCAN relaxed many starts in the small cell (sites, bonds made or broken, spins and random moves), and the best of those in the main cell. HSE06 then relaxed the best few at the charges that might be stable, with further starts where a carrier might settle on one atom. In the main cell the lowest states' energies add r²SCAN's change from that k-point to a 2×2×2 mesh. Charged cells have Kumagai and Oba's correction (Phys. Rev. B 89, 195205), by our own code, with the static permittivity. Band edges are the perfect crystal's in the same functional, a hybrid's from a coarse mesh plus r²SCAN's change to a fine one, and they aren't shifted to the measured gap. As a check of the size, r²SCAN's lowest structures were relaxed again in the large cell. There is no spin–orbit coupling, dispersion term or vibrational energy. Each run's spin is collinear and fixed. Open shells with no net spin were tried only on dangling bonds in a covalent crystal, or where some moments had turned over by themselves. Holes on separate anions were mostly tried only with parallel spins, so their net spin is undecided.", "known_error": "Against 60 measured levels of pairs, most of them in Si and none a deep one in an oxide, this method's HSE06 missed by 0.09 eV on average and by at most 0.42, so close levels or spins may be in the wrong order, and 14 of the 60 came out metastable or at or beyond a band's edge. Against 18 measured binding energies HSE06 missed by 0.21 eV on average and by at most 0.74, nearly always binding too strongly. Other functionals' values weren't checked against measurements. Levels in wide-gap oxides and nitrides are probably less sure, since they move with the share of exact exchange. The large cell moved about 95% of r²SCAN's levels and bindings by 0.09 eV or less, though it tends to move a layered host's further. Searching 61 defects again, with three times the random moves, found a lower state in HSE06 for 5 of them, by 0.2 to 0.5 eV, and at 7 of 183 stable charges.", "definitions": "The two parts are nearest neighbours of their kinds of site, and an interstitial lies beside its partner or on an atom beside it. A binding energy is the separate parts' energy less the pair's, so it's positive where they attract. At a fixed charge the parts share it in the cheapest way that their counted states allow, which may leave a hole (h⁺) or an electron (e⁻) to the crystal. At a given Fermi level each has its own stable charge, and electrons come and go at that level. A neutral defect is the lowest of its neutral state and its charged ones with their carriers given to the crystal, at the band's edge or self-trapped. Each charge has the lowest sites, shape and spin that were found for it, so a level may join states on unlike sites. Levels are thermodynamic. Stable charges, structures and unlabelled values are HSE06's. A level at or just beyond an edge is of a localised state, and may lie inside the real gap, above all where HSE06's is too narrow. Another functional's values are for the same charges, from its own valence band, and may lie outside its own gap. They're left out where no such state was obtained in it, or its lowest isn't counted. A state isn't counted if a carrier has over 30% of its weight spread on the far half of the atoms, so shallow, hydrogen-like levels are missing, and such a donor or acceptor shows as charged across the gap. Nor is one in which the host breaks down at an extreme charge, by joining its anions with more holes than the parts bring or by further atoms leaving their sites, though most that have a milder charge's shape do count, as do most pairs with v_O at +2. Such states weren't searched in full. A state's energy is its cell's less the perfect cell's, with its electrons exchanged at the valence band's top and no reservoir for its atoms. Its nearest atoms are in Å from its middle. An atom's moment is the spin in its share of the cell, which can be a neighbour's dangling bond's. A small v is a vacancy.", "notes_with_values_in_HSE06_unless_they_name_another_method": ["Some of these results are doubtful; see the notes after them."], "band_gap_eV": {"HSE06": 1.1, "r2SCAN": 0.77}, "binding_energies": {"at_fixed_charge": [{"reaction": "C_Si(0) + v_Si(+1) → C_Si–v_Si(+1)", "binding_eV": {"HSE06": 0.14, "r2SCAN": 0.1, "r2SCAN_in_the_large_cell": 0.14}}, {"reaction": "C_Si(0) + v_Si(0) → C_Si–v_Si(0)", "binding_eV": {"HSE06": 0.19, "r2SCAN": 0.11, "r2SCAN_in_the_large_cell": 0.1}}, {"reaction": "C_Si(0) + v_Si(-1) → C_Si–v_Si(-1)", "binding_eV": {"HSE06": 0.08, "r2SCAN": 0.13, "r2SCAN_in_the_large_cell": 0.15}}, {"reaction": "C_Si(0) + v_Si(-2) → C_Si–v_Si(-2)", "binding_eV": {"HSE06": 0.23, "r2SCAN": 0.24, "r2SCAN_in_the_large_cell": 0.21}}], "by_fermi_level_in_HSE06": [{"fermi_level": "the valence band's top", "reaction": "C_Si(0) + v_Si(+1) → C_Si–v_Si(+1)", "binding_eV": {"HSE06": 0.14}}, {"fermi_level": "mid-gap", "reaction": "C_Si(0) + v_Si(-1) → C_Si–v_Si(-1)", "binding_eV": {"HSE06": 0.08}}, {"fermi_level": "the conduction band's bottom", "reaction": "C_Si(0) + v_Si(-3) → C_Si–v_Si(-2) + e⁻", "binding_eV": {"HSE06": 0.17}}], "between_neutral_defects_in_HSE06": {"binding_eV": {"HSE06": 0.19}, "with_their_carriers_in_the_crystal": []}}, "stable_charges_in_HSE06": [1, 0, -1, -2], "charge_transition_levels": [{"transition": "(+1/0)", "above_valence_band_eV": {"HSE06": 0.08, "r2SCAN": 0.03, "r2SCAN_in_the_large_cell": 0.1}, "below_conduction_band_in_HSE06_eV": 1.01}, {"transition": "(0/-1)", "above_valence_band_eV": {"HSE06": 0.47, "r2SCAN": 0.2, "r2SCAN_in_the_large_cell": 0.19}, "below_conduction_band_in_HSE06_eV": 0.62}, {"transition": "(-1/-2)", "above_valence_band_eV": {"HSE06": 0.71, "r2SCAN": 0.53, "r2SCAN_in_the_large_cell": 0.57}, "below_conduction_band_in_HSE06_eV": 0.38}], "levels_at_or_just_beyond_an_edge_in_HSE06": [{"transition": "(+2/+1)", "above_valence_band_eV": {"HSE06": -0.07, "r2SCAN": -0.27, "r2SCAN_in_the_large_cell": -0.25}, "below_conduction_band_in_HSE06_eV": 1.16}, {"transition": "(-2/-3)", "above_valence_band_eV": {"HSE06": 1.11, "r2SCAN": 0.93, "r2SCAN_in_the_large_cell": 0.9}, "below_conduction_band_in_HSE06_eV": -0.02}], "parts_alone": {"C_Si": {"stable_charges_in_HSE06": [0], "charge_transition_levels": []}, "v_Si": {"stable_charges_in_HSE06": [1, 0, -1, -2, -3], "charge_transition_levels": [{"transition": "(+1/0)", "above_valence_band_eV": {"HSE06": 0.14, "r2SCAN": 0.04, "r2SCAN_in_the_large_cell": 0.07}, "below_conduction_band_in_HSE06_eV": 0.96}, {"transition": "(0/-1)", "above_valence_band_eV": {"HSE06": 0.37, "r2SCAN": 0.22, "r2SCAN_in_the_large_cell": 0.24}, "below_conduction_band_in_HSE06_eV": 0.73}, {"transition": "(-1/-2)", "above_valence_band_eV": {"HSE06": 0.86, "r2SCAN": 0.65, "r2SCAN_in_the_large_cell": 0.63}, "below_conduction_band_in_HSE06_eV": 0.24}, {"transition": "(-2/-3)", "above_valence_band_eV": {"HSE06": 1.04, "r2SCAN": 0.86, "r2SCAN_in_the_large_cell": 0.86}, "below_conduction_band_in_HSE06_eV": 0.06}], "levels_at_or_just_beyond_an_edge_in_HSE06": [{"transition": "(+2/+1)", "above_valence_band_eV": {"HSE06": -0.06, "r2SCAN": -0.26, "r2SCAN_in_the_large_cell": -0.21}, "below_conduction_band_in_HSE06_eV": 1.16}]}}, "states": [{"method": "HSE06, with r²SCAN's change to the finer mesh in its energy", "charge": 2, "stable_for_fermi_levels_eV": null, "net_spin_μB": 0, "structure": "One C lies on a 4-fold site of Si, with 4 Ge at 2.01 to 2.12 Å. A 4-fold site of Si is empty, 3.97 Å from the C.", "energy_eV": {"HSE06": 1027.309}, "of_which_Kumagai_Oba_correction_eV": 0.159}, {"method": "HSE06, with r²SCAN's change to the finer mesh in its energy", "charge": 1, "stable_for_fermi_levels_eV": [0.0, 0.08], "net_spin_μB": 1, "structure": "One C lies on a 4-fold site of Si, with 4 Ge at 2.06 to 2.08 Å. A 4-fold site of Si is empty, 4.01 Å from the C. Its largest moments, in μB, are 0.49 on Ge and 0.11 on Ge.", "energy_eV": {"HSE06": 1027.241}, "of_which_Kumagai_Oba_correction_eV": -0.007, "nearest_atoms": ["C 1.42 -1.42 0.00", "Ge 0.21 -0.21 1.16", "Ge 2.61 -2.61 1.22", "Ge 2.58 -0.18 -1.20", "Ge 0.18 -2.58 -1.20", "Ge -2.75 2.76 1.21", "Ge -0.14 2.76 -1.31", "Ge -2.77 0.13 -1.32"]}, {"method": "HSE06, with r²SCAN's change to the finer mesh in its energy", "charge": 0, "stable_for_fermi_levels_eV": [0.08, 0.47], "net_spin_μB": 0, "structure": "One C lies on a 4-fold site of Si, with 4 Ge at 2.06 to 2.08 Å. A 4-fold site of Si is empty, 4.00 Å from the C. Its largest moments, in μB, are 0.43 on Ge and -0.37 on Ge. With opposed moments it may be a broken-symmetry stand-in, in which case the true spin state and the gaps to other spins may differ.", "energy_eV": {"HSE06": 1027.324}, "of_which_Kumagai_Oba_correction_eV": 0, "nearest_atoms": ["C 1.40 -1.42 0.00", "Ge 0.16 -0.23 1.12", "Ge 2.60 -2.60 1.22", "Ge 2.56 -0.16 -1.19", "Ge 0.18 -2.60 -1.21", "Ge -0.29 2.79 -1.11", "Ge -2.55 2.82 1.10", "Ge -2.68 0.04 -1.28"], "next_state_found": {"method": "HSE06, with r²SCAN's change to the finer mesh in its energy", "higher_by_eV": {"HSE06": 0.08}, "net_spin_μB": 2, "structure": "One C lies on a 4-fold site of Si, with 4 Ge at 2.07 to 2.08 Å. A 4-fold site of Si is empty, 4.00 Å from the C. Its largest moments, in μB, are 0.50 on Ge and 0.45 on Ge."}}, {"method": "HSE06, with r²SCAN's change to the finer mesh in its energy", "charge": -1, "stable_for_fermi_levels_eV": [0.47, 0.71], "net_spin_μB": 1, "structure": "One C lies on a 4-fold site of Si, with 4 Ge at 2.07 to 2.08 Å. A 4-fold site of Si is empty, 3.99 Å from the C. Its largest moments, in μB, are 0.31 on Ge, 0.28 on Ge and -0.19 on Ge.", "energy_eV": {"HSE06": 1027.799}, "of_which_Kumagai_Oba_correction_eV": 0.163, "nearest_atoms": ["C -1.41 1.41 -0.02", "Ge 2.62 -2.62 1.11", "Ge -2.59 2.59 1.21", "Ge -0.13 0.12 0.99", "Ge -2.59 0.18 -1.21", "Ge -0.18 2.59 -1.21", "Ge 0.12 -2.66 -1.16", "Ge 2.68 -0.11 -1.18"], "next_state_found": {"method": "HSE06, with r²SCAN's change to the finer mesh in its energy", "higher_by_eV": {"HSE06": 0.02}, "net_spin_μB": 3, "structure": "One C lies on a 4-fold site of Si, with 4 Ge at 2.07 to 2.08 Å. A 4-fold site of Si is empty, 3.98 Å from the C. Its largest moments, in μB, are 0.46 on Ge, 0.39 on Ge, 0.33 on Ge and 0.33 on Ge."}}, {"method": "HSE06, with r²SCAN's change to the finer mesh in its energy", "charge": -2, "stable_for_fermi_levels_eV": [0.71, 1.1], "net_spin_μB": 0, "structure": "One C lies on a 4-fold site of Si, with 4 Ge at 2.06 to 2.11 Å. A 4-fold site of Si is empty, 3.99 Å from the C. Its largest moments, in μB, are 0.22 on Ge and -0.21 on Ge.", "energy_eV": {"HSE06": 1028.51}, "of_which_Kumagai_Oba_correction_eV": 0.493, "nearest_atoms": ["C -1.41 1.41 -0.01", "Ge 2.59 -2.59 1.08", "Ge -2.58 2.58 1.21", "Ge -2.57 0.17 -1.21", "Ge -0.17 2.57 -1.21", "Ge 2.66 -0.16 -1.09", "Ge 0.16 -2.66 -1.10", "Ge -0.07 0.07 0.92"], "next_state_found": {"method": "HSE06, with r²SCAN's change to the finer mesh in its energy", "higher_by_eV": {"HSE06": 0.05}, "net_spin_μB": 2, "structure": "One C lies on a 4-fold site of Si, with 4 Ge at 2.05 to 2.12 Å. A 4-fold site of Si is empty, 4.00 Å from the C. Its largest moments, in μB, are 0.34 on Ge, 0.34 on Ge and 0.18 on Ge."}}, {"method": "HSE06, with r²SCAN's change to the finer mesh in its energy", "charge": -3, "stable_for_fermi_levels_eV": null, "net_spin_μB": 1, "structure": "One C lies on a 4-fold site of Si, with 4 Ge at 2.04 to 2.13 Å. A 4-fold site of Si is empty, 4.00 Å from the C. Its largest moments, in μB, are 0.24 on Ge and 0.10 on Ge.", "energy_eV": {"HSE06": 1029.623}, "of_which_Kumagai_Oba_correction_eV": 0.987}, {"method": "HSE06, with r²SCAN's change to the finer mesh in its energy", "charge": -4, "stable_for_fermi_levels_eV": null, "net_spin_μB": 0, "structure": "One C lies on a 4-fold site of Si, with 4 Ge at 2.04 to 2.15 Å. A 4-fold site of Si is empty, 4.00 Å from the C.", "energy_eV": {"HSE06": 1030.98}, "of_which_Kumagai_Oba_correction_eV": 1.636}], "search": {"charges_tried": [-4, -3, -2, -1, 0, 1, 2, 3, 4], "r2SCAN_relaxations_in_the_small_cell": 419, "r2SCAN_relaxations_in_the_main_cell": 98, "HSE06_relaxations": 17}, "host_crystal": {"lattice": "relaxed in r²SCAN", "primitive_cell_Å": ["2.7725 -2.7725 0.0000", "-2.7725 0.0000 -2.7724", "2.7725 2.7725 0.0000"], "atoms_Å": ["Ge 2.7725 2.7725 0.0000", "Si 1.3863 -1.3863 -1.3862"], "static_permittivity_in_r2SCAN_xx_yy_zz": [13.0, 13.0, 13.0], "supercells": {"small": {"atoms": 64, "nearest_image_Å": 11.1}, "main": {"atoms": 216, "nearest_image_Å": 16.6, "matrix": [[3, 6, 3], [3, 0, 3], [3, 0, -3]], "k_point": [0.23, -0.23, -0.25]}, "large": {"atoms": 512, "nearest_image_Å": 22.2}}}, "notes_on_the_results": {"notes_with_values_in_HSE06_unless_they_name_another_method": ["C_Si–v_Si(+2) is metastable: in r²SCAN the same atoms are 0.70 eV lower as another defect, which isn't counted and wasn't itself searched. There: One C lies on a 4-fold site of Ge, with 4 Si at 2.00 to 2.03 Å. One Ge lies on a 4-fold site of Si, with 4 Ge at 2.42 to 2.48 Å. A 4-fold site of Si is empty, 4.61 Å from the C and 3.93 Å from the Ge.", "C_Si–v_Si(0) is metastable: in r²SCAN the same atoms are 0.40 eV lower as another defect, which isn't counted and wasn't itself searched. There: One Ge lies 0.30 Å from a 4-fold site of Si, with 3 Ge at 2.45 to 2.52 Å and 1 Si at 2.54 Å. One Si lies 0.50 Å from a 4-fold site of Ge, with 1 Si at 2.37 Å and 3 Ge at 2.46 to 2.99 Å. One Ge lies 0.37 Å from a 4-fold site of Si, with 1 C at 2.13 Å, 1 Si at 2.46 Å and 2 Ge at 2.51 to 2.53 Å. One C lies on a 4-fold site of Ge, with 3 Si at 1.99 to 2.01 Å and 1 Ge at 2.13 Å. A 4-fold site of Si is empty, 3.63 Å from the Ge, 2.02 Å from the Si and 3.86 Å from the Ge. Its largest moments, in μB, are 0.41 on Ge, 0.41 on Ge and 0.17 on Ge.", "C_Si–v_Si(0) has another spin within 0.1 eV, so its spin is undecided.", "C_Si–v_Si(-1) has another spin within 0.1 eV, so its spin is undecided.", "C_Si–v_Si(-2) is metastable: in r²SCAN the same atoms are 0.21 eV lower as another defect, which isn't counted and wasn't itself searched. There: One Si lies 0.37 Å from a 4-fold site of Ge, with 1 C at 1.96 Å, 2 Si at 2.40 to 2.41 Å and 1 Ge at 2.45 Å. One Ge lies on a 4-fold site of Si, with 1 Si at 2.45 Å and 3 Ge at 2.45 to 2.48 Å. One C lies on a 4-fold site of Si, with 1 Si at 1.96 Å and 3 Ge at 2.07 to 2.18 Å. A 4-fold site of Si is empty, 4.45 Å from the Si, 5.43 Å from the Ge and 4.00 Å from the C. Its largest moments, in μB, are 0.34 on Ge, 0.33 on Ge and 0.18 on Ge.", "C_Si–v_Si(-2) has another spin within 0.1 eV, so its spin is undecided.", "C_Si–v_Si(-3) is metastable: in r²SCAN the same atoms are 0.60 eV lower as another defect, which isn't counted and wasn't itself searched. There: One Ge lies 0.36 Å from a 4-fold site of Si, with 1 C at 2.16 Å and 3 Ge at 2.51 to 2.55 Å. One C lies on a 4-fold site of Ge, with 3 Si at 1.98 to 2.00 Å and 1 Ge at 2.16 Å. A 4-fold site of Si is empty, 3.83 Å from the Ge and 4.66 Å from the C. Those two atoms are 2.16 Å apart. Its largest moments, in μB, are 0.21 on Ge and 0.15 on Ge.", "In r²SCAN, at some Fermi levels, the atoms of C_Si–v_Si are lower as another defect of charge 0, which isn't counted. There: One Ge lies 0.30 Å from a 4-fold site of Si, with 3 Ge at 2.45 to 2.52 Å and 1 Si at 2.54 Å. One Si lies 0.50 Å from a 4-fold site of Ge, with 1 Si at 2.37 Å and 3 Ge at 2.46 to 2.99 Å. One Ge lies 0.37 Å from a 4-fold site of Si, with 1 C at 2.13 Å, 1 Si at 2.46 Å and 2 Ge at 2.51 to 2.53 Å. One C lies on a 4-fold site of Ge, with 3 Si at 1.99 to 2.01 Å and 1 Ge at 2.13 Å. A 4-fold site of Si is empty, 3.63 Å from the Ge, 2.02 Å from the Si and 3.86 Å from the Ge. Its largest moments, in μB, are 0.41 on Ge, 0.41 on Ge and 0.17 on Ge.", "C_Si(0) is metastable: in r²SCAN the same atoms are 0.65 eV lower as another defect, which isn't counted and wasn't itself searched. There: One Ge lies 0.33 Å from a 4-fold site of Si, with 1 C at 2.15 Å and 3 Ge at 2.49 Å. One C lies on a 4-fold site of Ge, with 3 Si at 2.00 Å and 1 Ge at 2.15 Å. Those two atoms are 2.15 Å apart.", "v_Si(0) has another spin within 0.1 eV, so its spin is undecided.", "v_Si(-2) has another spin within 0.1 eV, so its spin is undecided."]}, "run_times": ["search of many r²SCAN relaxations, four at a time, in the small cell, 13 runs (63 to 64 atoms): 505 to 1,921 s each on 16 vCPUs (AMD EPYC, Intel Xeon).", "r²SCAN relaxation, in the main cell, 100 runs: 5 to 18 s each on one H100.", "HSE06 band edges, in the primitive cell (2 atoms): 12 s on 32 vCPUs (AMD EPYC).", "r²SCAN band edges, in the primitive cell, 2 runs (2 atoms): 7 to 19 s each on 32 vCPUs (AMD EPYC).", "HSE06 relaxation, in the main cell, 18 runs: 10 to 55 s each on one H100.", "r²SCAN single point, in the main cell on 2×2×2 k-points, 25 runs: 7 to 21 s each on one H100.", "r²SCAN single point, in the main cell, 12 runs: 4 to 7 s each on one H100.", "r²SCAN relaxation, in the large cell, 7 runs: 13 to 38 s each on one H100."]}